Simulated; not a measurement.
{"formula": "TiVFe4", "space_group": "F-43m", "property": "electric field gradients and quadrupole couplings", "method": {"name": "r²SCAN", "program": "dft", "known_error": "In our tests on 74 crystals, none a known magnet or with a U, 83 quadrupole couplings lay typically 10% from the measured ones, but small ones can be far off, and in four salts with nearly degenerate d orbitals Fe's Mössbauer splittings were mostly 1.6 to 3 times too large."}, "notes": ["The gradients are for atoms at rest. Vzz is the tensor's principal value of largest size.", "The gradients are those of the magnetic state, whose order, uneven filling of the orbitals or slight distortion can give a site a gradient or an asymmetry that the structure's symmetry forbids. Where it makes a site's atoms differ, the largest is given.", "The remaining notes are on the crystal's structure and ground state.", "r²SCAN puts the magnetic metals Cr, Fe and Co too low in energy beside many of their compounds, so one that has been made can seem unstable, most of all where that element is among its competing phases.", "r²SCAN can give a metal moments that are too large, or that the real one lacks, and can choose the wrong order."], "structure": {"cell": {"a": 6.774}, "sites": [["Ti", "4a", 0, 0, 0], ["V", "4c", 0.25, 0.25, 0.25], ["Fe", "16e", 0.6248, 0.6248, 0.6248]], "relaxed_in": "r²SCAN", "starting_structure": "a calculated one from the Alexandria database"}, "values": {"sites": {"Ti": {"Vzz_1e21_V_per_m2": 0.0}, "V": {"Vzz_1e21_V_per_m2": 0.0}, "Fe": {"Vzz_1e21_V_per_m2": -6.53, "asymmetry": 0.0, "Vzz_axis": "along ⟨111⟩"}}}, "ground_state": {"method": "r²SCAN", "program": "dft", "energy_above_hull_meV_per_atom": 91, "magnetic_order": "ferrimagnetic"}, "notes_on_the_results": {"notes": ["Among the atoms of Fe, Vzz lies along 4 different directions.", "By Löwdin's projections, Fe's d orbitals hold 6.80 electrons, and dxy + dx²−y² − (dxz + dyz)/2 − dz² is −0.10, with z along the axis of Vzz. These counts move charge from anions to cations, so they compare only between sites with like neighbours, and to about 0.03 electron. A positive imbalance makes Vzz more positive, but uneven p orbitals, which aren't counted, often outweigh it."]}, "run_times": {"this_property": ["r²SCAN single point with electric field gradients, 2 runs (6 atoms, spin-polarised): 66 s (13×13×13 k-mesh) and 2.0 min (17×17×17 k-mesh) on 4 vCPUs (AMD EPYC).", "r²SCAN single point (6 atoms, 11×11×11 k-mesh, spin-polarised): 49 s on 4 vCPUs (AMD EPYC).", "Together these used 16 vCPU-minutes."]}}